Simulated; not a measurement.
{"formula": "CoHfF6", "space_group": "R-3m", "property": "band gap and magnetic moments under pressure", "method": {"name": "r²SCAN+U (U = 2.3 eV on Co), from cells of slightly less and more volume with the shape and atoms relaxed, at 0 K", "program": "dft", "known_error": "In our tests of r²SCAN on nine mostly stiff crystals without moments, the gap's dE/d ln V was on average 1.0 eV from the measured one and its dE/dP 7 meV per GPa, though a soft crystal's error per GPa can be many times that, and those tests say nothing of a magnet's slopes."}, "notes": ["The slopes leave out spin–orbit coupling, which can change them.", "The remaining notes are on the crystal's structure and ground state.", "In our tests on five chlorides and bromides, the gap in r²SCAN with a U was up to 1.5 eV too narrow. We have tested no fluoride, whose gap may be several eV too narrow.", "r²SCAN+U can choose the wrong magnetic order, or give one to a crystal that really has none.", "With a U, an order of the d orbitals can distort a crystal far more than it really does."], "caution": "Some of these results are doubtful; see the notes after them.", "values": {"gap_slope_with_pressure_meV_per_GPa": null, "gap_slope_with_log_volume_eV": null, "least_direct_gap_slope_with_log_volume_eV": null, "log_moment_slope_with_log_volume": null, "hydrostatic_bulk_modulus_GPa": null}, "structure": {"cell": {"a": 5.731, "c": 13.81}, "sites": [["Co", "3a", 0, 0, 0], ["Hf", "3b", 0, 0, 0.5], ["F", "18h", 0.1645, 0.8355, 0.5835]], "relaxed_in": "r²SCAN+U (U = 2.3 eV on Co)", "starting_structure": "a calculated one, made by putting other elements into a structure from the Materials Project or the Crystallography Open Database and relaxing it with the learned potential PET-OMat"}, "ground_state": {"method": "r²SCAN+U", "program": "dft", "energy_above_hull_meV_per_atom": 19, "band_gap_eV": 4.02, "band_gap_with_spin_orbit_eV": 4.02, "magnetic_order": "antiferromagnetic"}, "notes_on_the_results": {"notes": ["Under pressure the cell's shape doesn't follow smoothly, so the numbers that follow may be far off, and don't count as results. With 2% less and more volume (steps of 0.02 in ln V), and the shape and atoms relaxed, in the same magnetic order, the pressure changes by −0.30 and −1.74 GPa, which is a bulk modulus of 35.9 GPa. Each 1% of volume changes a by 0.27% and c by 0.46%. The r²SCAN+U gap changes by +4 meV when squeezed and by +34 meV when stretched. Those make no single slope. The squeezed side alone gives a dE/d ln V of −0.18 eV and the stretched side 1.68, and neither counts as a result. The least direct gap changes by −3 meV when squeezed and by +32 meV when stretched. Those make no single slope. The squeezed side alone gives a dE/d ln V of 0.17 eV and the stretched side 1.59, and neither counts as a result. The integral of the spin density's size, which is 0.38 μB per atom, changes by +0.02% when squeezed and by −0.01% when stretched, so d ln m/d ln V is −0.01.", "Its elastic constants didn't settle whether the structure is mechanically stable, and these results are for it with its symmetry kept.", "The remaining notes are on the crystal's structure and ground state.", "The crystal's relaxation began in space group Fm-3m with 8 atoms in the primitive cell, and didn't keep that symmetry."]}, "run_times": {"this_property": ["r²SCAN+U relaxation in a fixed cell, 9 runs (16 atoms, 160 k-points, spin-polarised): from 20 s (1 step) to 2.2 min (3 steps) on 16 vCPUs (AMD EPYC), summing to 8.5 min.", "r²SCAN+U single point with band energies, 3 runs (16 atoms, 160 k-points, bands at 59 k-points, spin-polarised): 23 to 38 s each on 16 vCPUs (AMD EPYC), summing to 87 s.", "Together these used 2.6 vCPU-hours."]}}